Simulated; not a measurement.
{"formula": "BaSrIrSi", "space_group": "R3m", "property": "Mössbauer parameters", "of": {"nucleus": "193Ir"}, "method": {"name": "r²SCAN+rVV10", "program": "dft", "known_error": "These runs use's own PAW data, which differ from the ground state's."}, "notes": ["Spin–orbit coupling is left out, which can move the gradients at and beside Ir. In our tests it moved some heavy elements' by next to nothing, and Bi's in Bi₂Se₃ by over half."], "values": {"sites": {"Ir": {"isomer_shift_mm_per_s": 1.25, "quadrupole_splitting_mm_per_s": 3.46, "Vzz_1e21_V_per_m2": 22.4, "asymmetry": 0, "Vzz_axis": "along c"}}}, "structure": {"cell": {"a": 4.176, "c": 26.054}, "sites": [["Ba", "3a", 0, 0, 0], ["Sr", "3a", 0, 0, 0.1696], ["Ir", "3a", 0, 0, 0.7535], ["Si", "3a", 0, 0, 0.4218]], "relaxed_in": "r²SCAN+rVV10", "starting_structure": "a calculated one from the Alexandria database"}, "ground_state": {"method": "r²SCAN+rVV10", "program": "dft", "energy_above_hull_meV_per_atom": null, "magnetic_order": "none"}, "notes_on_the_results": {"notes": ["The parameters are for atoms at rest. Velocities are for the γ ray of 73 keV. The splitting has the sign of eQVzz, for the ground level's tabulated quadrupole moment Q of +751 mb (Stone, IAEA, INDC(NDS)-0833, 2021).", "By Löwdin's projections in the DFT code, Ir's d orbitals hold 8.15 electrons, and dxy + dx²−y² − (dxz + dyz)/2 − dz² is −0.10, with z along the axis of Vzz. These counts move charge from anions to cations, so they compare only between sites with like neighbours, and to about 0.03 electron. A positive imbalance makes Vzz more positive, but uneven p orbitals, which aren't counted, often outweigh it.", "The isomer shift is against Ir metal, from the density at the nucleus by a straight line that is fitted to the measured shifts of 7 sites. So few sites make the known error itself unsure, and five of them are complex ions, which we calculated in salts of our own choice.", "The remaining notes are on the crystal's structure and ground state.", "We don't give the energy above the hull, which is in doubt."]}, "run_times": {"this_property": ["r²SCAN+rVV10 single point with electric field gradients (4 atoms, 10,584 k-points): 2.0 min on 4 vCPUs (Intel Xeon).", "r²SCAN+rVV10 single point with electric field gradients on a coarser k-mesh as a check (4 atoms, 3,200 k-points): 28 s on 4 vCPUs (Intel Xeon).", "r²SCAN+rVV10 single point (4 atoms, 2,000 k-points): 37 s on 4 vCPUs (AMD EPYC).", "Together these used 13 vCPU-minutes."]}}